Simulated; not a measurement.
{"formula": "LaCu", "space_group": "Pnma", "property": "plasma frequency and Fermi velocity", "method": {"name": "r²SCAN", "program": "The DFT code and BoltzTraP2 26.3.1", "known_error": "In our tests on 28 metals, its plasma frequencies missed the measured ones by 13% in the median and were mostly too high, most of all in the magnets Fe and FeSn, at 1.7 and 2.6 times the measured."}, "caution": "Some of these results are doubtful; see the notes after them.", "structure": {"cell": {"a": 7.668, "b": 4.617, "c": 5.555}, "sites": [["La", "4c", 0.1749, 0.25, 0.0934], ["Cu", "4c", 0.0321, 0.25, 0.5961]], "relaxed_in": "r²SCAN", "starting_structure": "a calculated one from the Materials Project"}, "values": {"plasma_frequency_eV": null, "rms_fermi_velocity_1e5_m_per_s": null, "resistivity_times_mean_free_path_1e-16_ohm_m2": null}, "ground_state": {"method": "r²SCAN", "program": "dft", "energy_above_hull_meV_per_atom": 0, "magnetic_order": "none"}, "notes_on_the_results": {"notes": ["BoltzTraP2 interpolated the bands from 1233 irreducible k-points. The sums over the Fermi surface are at 300 K, without spin–orbit coupling. The plasma frequency is Drude's, unscreened. All electrons are taken to have one mean free path λ, which isn't calculated. Correlations that make electrons heavier are left out. The figures below failed a check, so they are only a guide, and aren't given as values.", "The plasma frequency is 2.71 eV along a, 2.26 along c and 2.23 along b, with a root mean square of 2.41. The root-mean-square velocity is 2.97 × 10⁵ m/s.", "The resistivity times λ is 26.6 × 10⁻¹⁶ Ω m² along a, 29.5 along b and 30.0 along c, with a harmonic mean of 28.6.", "These figures aren't settled: between the two densest k-meshes that were used, the lowest, the middle and the highest plasma frequency differ by 0.14, 0.23 and 0.24 eV, and their root mean square by 8%.", "These figures fail our check of the slopes at some points, where the interpolated ones are about 9% too shallow."]}, "run_times": {"this_property": ["r²SCAN single point with band energies (8 atoms, 240 k-points, bands at 80 k-points): 19 s on 4 vCPUs (AMD EPYC).", "r²SCAN single point with band energies, 6 runs (8 atoms, 240 k-points): from 12 s (bands at 320 k-points) to 47 s (bands at 1,233 k-points) on 16 vCPUs, summing to 2.2 min.", "BoltzTraP2, band interpolation and Boltzmann transport, 4 runs (8 atoms, 8 bands): from 3 s (80 irreducible k-points) to 9 s (1,233 irreducible k-points) on 4 vCPUs (Intel Xeon), summing to 19 s.", "Together these used 38 vCPU-minutes."]}}